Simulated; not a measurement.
{"formula": "Sr5P4", "space_group": "Cmce", "property": "Seebeck coefficient against doping and temperature", "of": {"carriers": "holes"}, "method": {"name": "Boltzmann equation at a constant relaxation time, on HSE06's bands with spin–orbit coupling, as our own script fitted them to its levels and r²SCAN's", "program": "The DFT code and BoltzTraP2 26.3.1", "known_error": "In our only tests with gaps over 1 eV in r²SCAN, on three oxides and TiCoSb, whose gaps reach 2.2 eV, it fell short of all 14 measured coefficients, typically by a third."}, "notes": ["BoltzTraP2 interpolated the bands from 387 k-points that symmetry leaves distinct, and misses further points near the edges by about 2 meV.", "Each mass is that of one parabolic band with as many holes and the same conductivity or Seebeck coefficient.", "While one sign of carrier conducts, the coefficient depends on how the relaxation time changes with energy, and not on its length. The second set of values has scattering in proportion to the density of states, which in doped crystals missed measurements by more, nearly always falling short, and sometimes had the wrong sign.", "The highest power factor is sought among the dopings of 10¹⁷ to 10²¹ per cm³ that give the coefficient the carriers' own sign, and leave the Fermi level within 0.5 eV of the gap.", "Doping only moves the Fermi level in the static crystal's bands, which is crude at 10²¹ per cm³. Phonon drag and polarons are left out, and whether the crystal can be so doped or so heated isn't calculated."], "caution": "Some of these results are doubtful; see the notes after them.", "values": {"net_doping_per_cm3": [1e+18, 1e+19, 1e+20, 1e+21], "seebeck_coefficient_microvolt_per_K": {"300 K": [540, 342, 150, 18], "600 K": [604, 406, 209, 43], "900 K": [641, 445, 248, 74]}, "seebeck_coefficient_with_scattering_by_density_of_states_microvolt_per_K": {"300 K": [510, 315, 136, -7], "600 K": [583, 385, 189, -2], "900 K": [615, 418, 219, 22]}, "seebeck_coefficient_by_axis_microvolt_per_K": {"a": {"300 K": [491, 294, 114, 120], "600 K": [625, 430, 258, 242], "900 K": [798, 605, 422, 263]}, "b": {"300 K": [538, 340, 149, 18], "600 K": [603, 405, 208, 41], "900 K": [639, 444, 247, 71]}, "c": {"300 K": [542, 344, 151, 15], "600 K": [604, 406, 208, 37], "900 K": [638, 442, 244, 65]}}, "conductivity_over_relaxation_time_1e18_per_ohm_m_s": {"300 K": [0.033, 0.33, 3.2, 21], "600 K": [0.03, 0.3, 2.9, 20], "900 K": [0.026, 0.26, 2.5, 17]}, "conductivity_over_relaxation_time_by_axis_1e18_per_ohm_m_s": {"a": {"300 K": [0.00096, 0.0093, 0.069, 0.77], "600 K": [0.0007, 0.0069, 0.065, 1.3], "900 K": [0.00093, 0.0093, 0.097, 1.8]}, "b": {"300 K": [0.036, 0.36, 3.4, 23], "600 K": [0.032, 0.32, 3.1, 21], "900 K": [0.028, 0.28, 2.7, 18]}, "c": {"300 K": [0.061, 0.61, 6.0, 40], "600 K": [0.057, 0.56, 5.5, 36], "900 K": [0.049, 0.48, 4.7, 30]}}, "undoped_seebeck_coefficient_microvolt_per_K": {"900 K": 9}, "undoped_seebeck_coefficient_with_scattering_by_density_of_states_microvolt_per_K": {"900 K": 586}, "undoped_seebeck_coefficient_by_axis_microvolt_per_K": {"a": {"900 K": 7}, "b": {"900 K": -124}, "c": {"900 K": 104}}, "undoped_conductivity_over_relaxation_time_1e18_per_ohm_m_s": {"900 K": 0.0017}, "undoped_conductivity_over_relaxation_time_by_axis_1e18_per_ohm_m_s": {"a": {"900 K": 6.9e-05}, "b": {"900 K": 0.0021}, "c": {"900 K": 0.003}}, "undoped_carriers_of_each_sign_per_cm3": {"900 K": 3.6e+16}, "fermi_level_below_the_valence_band_top_eV": {"300 K": [-0.1, -0.04, 0.04, 0.28], "600 K": [-0.25, -0.13, 0.0, 0.26], "900 K": [-0.42, -0.24, -0.05, 0.22]}, "conductivity_mass_in_electron_masses": {"300 K": [0.86, 0.86, 0.89, 1.3], "600 K": [0.94, 0.94, 0.97, 1.4], "900 K": [1.1, 1.1, 1.1, 1.7]}, "seebeck_mass_in_electron_masses": {"300 K": [1.4, 1.4, 1.3, 0.59], "600 K": [1.2, 1.2, 1.1, 0.72], "900 K": [1.1, 1.1, 1.0, 0.86]}, "highest_power_factor_over_relaxation_time_1e10_W_per_m_K2_s": {"300 K": 7.2, "600 K": 13, "900 K": 17}, "doping_at_that_power_factor_per_cm3": {"300 K": 8e+19, "600 K": 2e+20, "900 K": 2e+20}, "seebeck_coefficient_at_that_power_factor_microvolt_per_K": {"300 K": 165, "600 K": 173, "900 K": 180}, "gap_of_these_bands_eV": 1.49}, "structure": {"cell": {"a": 15.729, "b": 7.918, "c": 7.963}, "sites": [["Sr", "4a", 0, 0, 0], ["Sr", "16g", 0.147, 0.1686, 0.3365], ["P", "8d", 0.1963, 0, 0], ["P", "8f", 0, 0.103, 0.6025]], "relaxed_in": "r²SCAN+rVV10", "starting_structure": "a guess, made by putting other elements into another crystal's structure, and relaxing or resizing it with learned potentials"}, "ground_state": {"method": "r²SCAN+rVV10", "program": "dft", "energy_above_hull_meV_per_atom": 0, "magnetic_order": "none"}, "notes_on_the_results": {"notes": ["The bands are r²SCAN's, corrected by a fit to HSE06's own levels at 38 k-points. Near the edges the fit misses a point that is left out of it by about 4 meV, on average.", "The bands have a gap of 1.49 eV, against a gap of 1.06 eV in r²SCAN with spin–orbit coupling.", "Within 0.3 eV of their top, the valence bands have maxima at Γ (one valley).", "The undoped values hang on the gap, and the coefficient above all on the assumption that electrons and holes have the same relaxation time. At 900 K they hold only for a perfect crystal, since a real one's defects can outnumber so few carriers. At 300 and 600 K the gap is too wide for the sums to give them.", "The values without an axis are for grains of all orientations side by side. It can conduct under 5% as well along a as it does at best, so the coefficient there is of little use, and a few carriers of the other sign can set it.", "The remaining notes are on the crystal's structure and ground state.", "At its size, the gap in r²SCAN+rVV10 is typically 20 to 40% too narrow, by our tests, and can be under half the real one."]}, "run_times": {"this_property": ["r²SCAN single point, 2 runs (18 atoms): 13 s (3×3×3 k-mesh) and 26 s (90 k-points) on 4 vCPUs (AMD EPYC).", "r²SCAN single point with band energies, 2 runs (18 atoms, 3×3×3 k-mesh): 10 s (bands at 37 k-points) and 12 s (bands at 52 k-points) on 16 vCPUs (AMD EPYC).", "r²SCAN single point with band energies (18 atoms, 3×3×3 k-mesh, bands at 11 k-points): 16 s on 4 vCPUs (AMD EPYC).", "r²SCAN+SOC single point with band energies, 8 runs (18 atoms, 3×3×3 k-mesh): from 28 s (bands at 24 k-points) to 3.2 min (bands at 86 k-points) on 16 vCPUs (Intel Xeon), summing to 12 min.", "Gaussian-process model of a hybrid's correction to the bands, 3 runs: 2 to 4 s each on 4 vCPUs (AMD EPYC), summing to 9 s.", "HSE06+SOC single point with band energies, 5 runs (18 atoms, 3×3×3 k-mesh, bands at 6 k-points, light settings): 2.2 to 4.7 min each on 32 vCPUs (Intel Xeon), summing to 15 min.", "BoltzTraP2, band interpolation and Boltzmann transport (18 atoms, 16 bands, 387 irreducible k-points): 5 s on 4 vCPUs (AMD EPYC).", "BoltzTraP2, band interpolation and search for valleys (18 atoms, 16 bands, 387 irreducible k-points): 3 s on 4 vCPUs (AMD EPYC).", "Together these used 11 vCPU-hours."]}}